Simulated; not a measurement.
{"material": "amorphous Ti₀.₉B₀.₁O₁.₁₉N₀.₅₁ on 4H-SiC", "family": "amorphous insulators on GaN and silicon carbide", "design": {"channel": "4H-SiC", "host": "Ti", "guest": "B", "share": 0.1, "nitrogen": 0.3}, "what": "one periodic stack of amorphous Ti₀.₉B₀.₁O₁.₁₉N₀.₅₁ and 4H-SiC(0001), with two interfaces", "formula": "Ti36B4C120H24N24O54Si120", "method": "Quenched from the melt with the learned potential PET-MAD, and partly relaxed in r²SCAN with the channel's inner planes held. The barriers use this stack's line-up, HSE06 edges for the channel, and dielectric-dependent PBE0 edges for the vibrating glass. The channel is two mirrored halves, whose backs are capped with hydrogen and face each other across a gap.", "check_against_measurements": {"summary": "Barriers for holes were compared with 18 photoemission values from three groups, mostly of simple oxides on GaN. A change of insulator within one group's values was 0.63 eV off, against 1.03 eV for predicting no change, but among the metal oxides alone it was hardly better than predicting no change. Barriers for electrons failed the same check (1.6 eV off, no better than no change), and oxynitrides, the interface's own dipole and the other properties are unchecked.", "properties": {"barrier for holes": {"bar": "missed, with an error in a change of 0.63 eV, where 0.5 was allowed and predicting no change gives 1.03", "least_change_taken_as_resolved": "0.65 eV"}}, "failed": {"barrier for electrons": "an error in a change of 1.63 eV, against a bar of 0.50 and 1.60 for predicting no change"}}, "known_limit": "Against 12 measured cases on GaN and SiC, ten of this method's conduction edges were within about 0.8 eV, as often high as low. MgO's was about 3 eV too low, and that of an oxide of Al and Ti 1.5 eV too high. So a change in the barrier for electrons between insulators was no better than predicting none.", "caveats": ["By our own rule, a cell is partly crystallised if its cations' strongest Bragg peak is over half a perfect crystal's. Glassy ones have 0.15 to 0.4 of it, and some lie between.", "The hybrid's gaps of these glasses can miss those of real films by about 2 eV either way. Silica's is 9.9 eV against a measured 8.9 (Afanas'ev and Stesmans, 2000), and MgO's barriers on GaN are 2.3 eV for holes and 0.1 for electrons, against a measured 1.2 and 2.8 (Supardan and colleagues, 2019)."], "quench_ps": 14.4, "partly_crystallised": false, "strongest_bragg_peak_of_the_cations": 0.367, "barriers_ev": {"electrons": -0.697, "holes": 0.853}, "r2scan_gap_at_one_k_point_ev": 1.731, "largest_force_left_ev_angstrom": 0.194, "structure_from_learned_potential": {"lattice_angstrom": [[9.228, 5.328, 0.0], [-9.228, 5.328, 0.0], [0.0, 0.0, 44.861]], "sites_fractional": [["Si", 0.9967, 0.5042, 0.6096], ["Si", 0.1567, 0.8367, 0.6136], ["Si", 0.9938, 0.0027, 0.6097], ["Si", 0.1552, 0.3316, 0.6129], ["Si", 0.3254, 0.6726, 0.6139], ["Si", 0.3339, 0.1728, 0.6122], ["Si", 0.4971, 0.5015, 0.6111], ["Si", 0.6635, 0.8352, 0.6092], ["Si", 0.4971, 0.0031, 0.6102], ["Si", 0.6655, 0.3356, 0.6117], ["Si", 0.8355, 0.6719, 0.6101], ["Si", 0.8252, 0.1685, 0.6091], ["C", 0.1626, 0.6723, 0.5974], ["C", 0.3279, 0.0013, 0.5985], ["C", 0.1646, 0.1699, 0.598], ["C", 0.3262, 0.502, 0.5998], ["C", 0.4945, 0.834, 0.5974], ["C", 0.499, 0.336, 0.5969], ["C", 0.6652, 0.6679, 0.5965], ["C", 0.8288, 0.0031, 0.5956], ["C", 0.6609, 0.1685, 0.596], ["C", 0.8302, 0.5025, 0.5964], ["C", 0.9976, 0.8385, 0.5964], ["C", 0.9946, 0.3353, 0.5965], ["Si", 0.1665, 0.6683, 0.5553], ["Si", 0.3318, 0.9999, 0.5556], ["Si", 0.1669, 0.1677, 0.5553], ["Si", 0.3316, 0.5004, 0.556], ["Si", 0.4983, 0.8329, 0.555], ["Si", 0.5001, 0.3337, 0.555], ["Si", 0.6665, 0.6664, 0.5547], ["Si", 0.8326, 0.0004, 0.5541], ["Si", 0.6655, 0.167, 0.5544], ["Si", 0.8325, 0.5002, 0.5546], ["Si", 0.0001, 0.8341, 0.5546], ["Si", 0.9995, 0.3338, 0.5546], ["C", 0.1667, 0.5, 0.5408], ["C", 0.3333, 0.8333, 0.5408], ["C", 0.1667, 1.0, 0.5408], ["C", 0.3333, 0.3333, 0.5408], ["C", 0.5, 0.6667, 0.5408], ["C", 0.5, 0.1667, 0.5408], ["C", 0.6667, 0.5, 0.5408], ["C", 0.8333, 0.8333, 0.5408], ["C", 0.6667, 1.0, 0.5408], ["C", 0.8333, 0.3333, 0.5408], ["C", 0.0, 0.6667, 0.5408], ["C", 0.0, 0.1667, 0.5408], ["Si", 0.1667, 0.5, 0.4986], ["Si", 0.3333, 0.8333, 0.4986], ["Si", 0.1667, 1.0, 0.4986], ["Si", 0.3333, 0.3333, 0.4986], ["Si", 0.5, 0.6667, 0.4986], ["Si", 0.5, 0.1667, 0.4986], ["Si", 0.6667, 0.5, 0.4986], ["Si", 0.8333, 0.8333, 0.4986], ["Si", 0.6667, 1.0, 0.4986], ["Si", 0.8333, 0.3333, 0.4986], ["Si", 0.0, 0.6667, 0.4986], ["Si", 0.0, 0.1667, 0.4986], ["C", 0.1667, 0.6667, 0.4846], ["C", 0.3333, 0.0, 0.4846], ["C", 0.1667, 0.1667, 0.4846], ["C", 0.3333, 0.5, 0.4846], ["C", 0.5, 0.8333, 0.4846], ["C", 0.5, 0.3333, 0.4846], ["C", 0.6667, 0.6667, 0.4846], ["C", 0.8333, 0.0, 0.4846], ["C", 0.6667, 0.1667, 0.4846], ["C", 0.8333, 0.5, 0.4846], ["C", 0.0, 0.8333, 0.4846], ["C", 0.0, 0.3333, 0.4846], ["Si", 0.1667, 0.6667, 0.4425], ["Si", 0.3333, 0.0, 0.4425], ["Si", 0.1667, 0.1667, 0.4425], ["Si", 0.3333, 0.5, 0.4425], ["Si", 0.5, 0.8333, 0.4425], ["Si", 0.5, 0.3333, 0.4425], ["Si", 0.6667, 0.6667, 0.4425], ["Si", 0.8333, 0.0, 0.4425], ["Si", 0.6667, 0.1667, 0.4425], ["Si", 0.8333, 0.5, 0.4425], ["Si", 0.0, 0.8333, 0.4425], ["Si", 0.0, 0.3333, 0.4425], ["C", 1.0, 0.5, 0.4286], ["C", 0.1667, 0.8333, 0.4286], ["C", 0.0, 0.0, 0.4286], ["C", 0.1667, 0.3333, 0.4286], ["C", 0.3333, 0.6667, 0.4286], ["C", 0.3333, 0.1667, 0.4286], ["C", 0.5, 0.5, 0.4286], ["C", 0.6667, 0.8333, 0.4286], ["C", 0.5, 1.0, 0.4286], ["C", 0.6667, 0.3333, 0.4286], ["C", 0.8333, 0.6667, 0.4286], ["C", 0.8333, 0.1667, 0.4286], ["Si", 1.0, 0.5, 0.3864], ["Si", 0.1667, 0.8333, 0.3864], ["Si", 0.0, 0.0, 0.3864], ["Si", 0.1667, 0.3333, 0.3864], ["Si", 0.3333, 0.6667, 0.3864], ["Si", 0.3333, 0.1667, 0.3864], ["Si", 0.5, 0.5, 0.3864], ["Si", 0.6667, 0.8333, 0.3864], ["Si", 0.5, 1.0, 0.3864], ["Si", 0.6667, 0.3333, 0.3864], ["Si", 0.8333, 0.6667, 0.3864], ["Si", 0.8333, 0.1667, 0.3864], ["C", 0.1667, 0.6667, 0.3723], ["C", 0.3333, 0.0, 0.3723], ["C", 0.1667, 0.1667, 0.3723], ["C", 0.3333, 0.5, 0.3723], ["C", 0.5, 0.8333, 0.3723], ["C", 0.5, 0.3333, 0.3723], ["C", 0.6667, 0.6667, 0.3723], ["C", 0.8333, 0.0, 0.3723], ["C", 0.6667, 0.1667, 0.3723], ["C", 0.8333, 0.5, 0.3723], ["C", 0.0, 0.8333, 0.3723], ["C", 0.0, 0.3333, 0.3723], ["H", 0.1667, 0.6667, 0.3485], ["H", 0.3333, 0.0, 0.3485], ["H", 0.1667, 0.1667, 0.3485], ["H", 0.3333, 0.5, 0.3485], ["H", 0.5, 0.8333, 0.3485], ["H", 0.5, 0.3333, 0.3485], ["H", 0.6667, 0.6667, 0.3485], ["H", 0.8333, 0.0, 0.3485], ["H", 0.6667, 0.1667, 0.3485], ["H", 0.8333, 0.5, 0.3485], ["H", 0.0, 0.8333, 0.3485], ["H", 0.0, 0.3333, 0.3485], ["Si", 0.9999, 0.5049, 0.9997], ["Si", 0.1667, 0.8366, 0.0004], ["Si", 0.0026, 0.9995, 0.0001], ["Si", 0.17, 0.3364, 0.0], ["Si", 0.3327, 0.6678, 0.0003], ["Si", 0.3353, 0.1689, 0.9999], ["Si", 0.5003, 0.5056, 0.9998], ["Si", 0.6709, 0.8358, 0.9994], ["Si", 0.5006, 0.0033, 0.9996], ["Si", 0.6708, 0.3348, 0.9995], ["Si", 0.8305, 0.6656, 0.0003], ["Si", 0.8326, 0.1667, 0.9994], ["C", 0.1675, 0.6698, 0.0138], ["C", 0.3351, 0.0025, 0.0143], ["C", 0.1679, 0.1681, 0.0141], ["C", 0.3335, 0.5022, 0.0148], ["C", 0.5022, 0.8358, 0.0126], ["C", 0.5024, 0.3368, 0.0127], ["C", 0.6672, 0.6692, 0.0143], ["C", 0.8365, 0.0023, 0.0136], ["C", 0.6672, 0.1672, 0.0141], ["C", 0.8336, 0.5018, 0.0145], ["C", 0.9981, 0.8322, 0.0142], ["C", 0.0005, 0.3357, 0.0125], ["Si", 0.1666, 0.6671, 0.056], ["Si", 0.3338, 0.0006, 0.0562], ["Si", 0.167, 0.1669, 0.0561], ["Si", 0.3333, 0.5002, 0.0563], ["Si", 0.5005, 0.8338, 0.0556], ["Si", 0.5004, 0.334, 0.0555], ["Si", 0.6668, 0.6672, 0.0562], ["Si", 0.8339, 0.0003, 0.0559], ["Si", 0.6666, 0.1667, 0.056], ["Si", 0.8333, 0.5004, 0.0562], ["Si", 0.9994, 0.8329, 0.0562], ["Si", 1.0, 0.3337, 0.0555], ["C", 0.1667, 0.5, 0.07], ["C", 0.3333, 0.8333, 0.07], ["C", 0.1667, 1.0, 0.07], ["C", 0.3333, 0.3333, 0.07], ["C", 0.5, 0.6667, 0.07], ["C", 0.5, 0.1667, 0.07], ["C", 0.6667, 0.5, 0.07], ["C", 0.8333, 0.8333, 0.07], ["C", 0.6667, 1.0, 0.07], ["C", 0.8333, 0.3333, 0.07], ["C", 0.0, 0.6667, 0.07], ["C", 0.0, 0.1667, 0.07], ["Si", 0.1667, 0.5, 0.1123], ["Si", 0.3333, 0.8333, 0.1123], ["Si", 0.1667, 1.0, 0.1123], ["Si", 0.3333, 0.3333, 0.1123], ["Si", 0.5, 0.6667, 0.1123], ["Si", 0.5, 0.1667, 0.1123], ["Si", 0.6667, 0.5, 0.1123], ["Si", 0.8333, 0.8333, 0.1123], ["Si", 0.6667, 1.0, 0.1123], ["Si", 0.8333, 0.3333, 0.1123], ["Si", 0.0, 0.6667, 0.1123], ["Si", 0.0, 0.1667, 0.1123], ["C", 0.1667, 0.6667, 0.1263], ["C", 0.3333, 0.0, 0.1263], ["C", 0.1667, 0.1667, 0.1263], ["C", 0.3333, 0.5, 0.1263], ["C", 0.5, 0.8333, 0.1263], ["C", 0.5, 0.3333, 0.1263], ["C", 0.6667, 0.6667, 0.1263], ["C", 0.8333, 0.0, 0.1263], ["C", 0.6667, 0.1667, 0.1263], ["C", 0.8333, 0.5, 0.1263], ["C", 0.0, 0.8333, 0.1263], ["C", 0.0, 0.3333, 0.1263], ["Si", 0.1667, 0.6667, 0.1684], ["Si", 0.3333, 0.0, 0.1684], ["Si", 0.1667, 0.1667, 0.1684], ["Si", 0.3333, 0.5, 0.1684], ["Si", 0.5, 0.8333, 0.1684], ["Si", 0.5, 0.3333, 0.1684], ["Si", 0.6667, 0.6667, 0.1684], ["Si", 0.8333, 0.0, 0.1684], ["Si", 0.6667, 0.1667, 0.1684], ["Si", 0.8333, 0.5, 0.1684], ["Si", 0.0, 0.8333, 0.1684], ["Si", 0.0, 0.3333, 0.1684], ["C", 1.0, 0.5, 0.1823], ["C", 0.1667, 0.8333, 0.1823], ["C", 0.0, 0.0, 0.1823], ["C", 0.1667, 0.3333, 0.1823], ["C", 0.3333, 0.6667, 0.1823], ["C", 0.3333, 0.1667, 0.1823], ["C", 0.5, 0.5, 0.1823], ["C", 0.6667, 0.8333, 0.1823], ["C", 0.5, 1.0, 0.1823], ["C", 0.6667, 0.3333, 0.1823], ["C", 0.8333, 0.6667, 0.1823], ["C", 0.8333, 0.1667, 0.1823], ["Si", 1.0, 0.5, 0.2245], ["Si", 0.1667, 0.8333, 0.2245], ["Si", 0.0, 0.0, 0.2245], ["Si", 0.1667, 0.3333, 0.2245], ["Si", 0.3333, 0.6667, 0.2245], ["Si", 0.3333, 0.1667, 0.2245], ["Si", 0.5, 0.5, 0.2245], ["Si", 0.6667, 0.8333, 0.2245], ["Si", 0.5, 1.0, 0.2245], ["Si", 0.6667, 0.3333, 0.2245], ["Si", 0.8333, 0.6667, 0.2245], ["Si", 0.8333, 0.1667, 0.2245], ["C", 0.1667, 0.6667, 0.2386], ["C", 0.3333, 0.0, 0.2386], ["C", 0.1667, 0.1667, 0.2386], ["C", 0.3333, 0.5, 0.2386], ["C", 0.5, 0.8333, 0.2386], ["C", 0.5, 0.3333, 0.2386], ["C", 0.6667, 0.6667, 0.2386], ["C", 0.8333, 0.0, 0.2386], ["C", 0.6667, 0.1667, 0.2386], ["C", 0.8333, 0.5, 0.2386], ["C", 0.0, 0.8333, 0.2386], ["C", 0.0, 0.3333, 0.2386], ["H", 0.1667, 0.6667, 0.2624], ["H", 0.3333, 0.0, 0.2624], ["H", 0.1667, 0.1667, 0.2624], ["H", 0.3333, 0.5, 0.2624], ["H", 0.5, 0.8333, 0.2624], ["H", 0.5, 0.3333, 0.2624], ["H", 0.6667, 0.6667, 0.2624], ["H", 0.8333, 0.0, 0.2624], ["H", 0.6667, 0.1667, 0.2624], ["H", 0.8333, 0.5, 0.2624], ["H", 0.0, 0.8333, 0.2624], ["H", 0.0, 0.3333, 0.2624], ["O", 0.311, 0.8568, 0.907], ["Ti", 0.8279, 0.9961, 0.9327], ["O", 0.5754, 0.5388, 0.7461], ["N", 0.9519, 0.7739, 0.6992], ["N", 0.5118, 0.505, 0.6493], ["O", 0.4084, 0.2401, 0.7528], ["O", 0.6173, 0.8143, 0.8102], ["O", 0.6904, 0.8387, 0.9627], ["O", 0.8875, 0.3725, 0.7854], ["O", 0.1547, 0.9764, 0.9202], ["O", 0.5409, 0.3591, 0.8648], ["O", 0.2651, 0.4879, 0.8957], ["Ti", 0.0946, 0.0109, 0.8318], ["Ti", 0.1312, 0.785, 0.8873], ["Ti", 0.5052, 0.328, 0.9031], ["N", 0.8656, 0.6081, 0.7507], ["N", 0.1681, 0.8586, 0.9627], ["O", 0.3129, 0.287, 0.9091], ["B", 0.1573, 0.4168, 0.732], ["Ti", 0.0773, 0.7645, 0.7393], ["O", 0.0034, 0.3339, 0.8664], ["Ti", 0.7788, 0.6847, 0.7232], ["N", 0.6775, 0.3312, 0.6502], ["Ti", 0.2071, 0.28, 0.7881], ["O", 0.4972, 0.0121, 0.9625], ["O", 0.8211, 0.3502, 0.912], ["Ti", 0.1237, 0.2789, 0.8841], ["Ti", 0.4647, 0.1047, 0.733], ["B", 0.9939, 0.7819, 0.6676], ["N", 0.4519, 0.7322, 0.7443], ["Ti", 0.2351, 0.1678, 0.727], ["O", 0.497, 0.641, 0.9112], ["Ti", 0.8934, 0.4454, 0.7444], ["O", 0.131, 0.6407, 0.8674], ["O", 0.6612, 0.5027, 0.9172], ["O", 0.215, 0.4804, 0.7049], ["N", 0.5997, 0.2962, 0.8029], ["O", 0.9898, 0.5185, 0.9634], ["O", 0.0083, 0.3272, 0.7361], ["Ti", 0.6164, 0.8977, 0.7225], ["N", 0.6949, 0.3334, 0.9618], ["N", 0.9353, 0.4725, 0.7009], ["O", 0.3683, 0.3403, 0.7036], ["N", 0.1381, 0.8405, 0.6527], ["B", 0.0969, 0.9272, 0.9488], ["O", 0.3427, 0.6308, 0.8064], ["N", 0.7686, 0.1298, 0.8149], ["O", 0.4998, 0.0058, 0.6473], ["N", 0.8552, 0.6863, 0.649], ["O", 0.8059, 0.8189, 0.7549], ["Ti", 0.6879, 0.1872, 0.9344], ["Ti", 0.5019, 0.6209, 0.8193], ["O", 0.8172, 0.1486, 0.9629], ["Ti", 0.6778, 0.4324, 0.8335], ["O", 0.7968, 0.8318, 0.9141], ["N", 0.6204, 0.7313, 0.7031], ["Ti", 0.8751, 0.7465, 0.7835], ["Ti", 0.2888, 0.6318, 0.7686], ["O", 0.2295, 0.1368, 0.8078], ["O", 0.3546, 0.1965, 0.6484], ["O", 0.9758, 0.0068, 0.6461], ["Ti", 0.1242, 0.5584, 0.681], ["Ti", 0.936, 0.1284, 0.7335], ["O", 0.1136, 0.6122, 0.7543], ["Ti", 0.6481, 0.1238, 0.6777], ["Ti", 0.7721, 0.9716, 0.7975], ["N", 0.1914, 0.3421, 0.9616], ["Ti", 0.956, 0.4796, 0.8783], ["Ti", 0.6788, 0.1983, 0.783], ["O", 0.9599, 0.6325, 0.9056], ["Ti", 0.9218, 0.3155, 0.8224], ["Ti", 0.339, 0.9794, 0.9359], ["O", 0.3289, 0.164, 0.9629], ["O", 0.7589, 0.0315, 0.7572], ["Ti", 0.3428, 0.5245, 0.9421], ["N", 0.5006, 0.533, 0.962], ["O", 0.0677, 0.1378, 0.7015], ["O", 0.993, 0.5103, 0.6462], ["O", 0.51, 0.0412, 0.7661], ["N", 0.5014, 0.9631, 0.7035], ["N", 0.0985, 0.1455, 0.7563], ["Ti", 0.321, 0.8525, 0.6721], ["O", 0.262, 0.0079, 0.7227], ["O", 0.121, 0.8889, 0.8558], ["Ti", 0.822, 0.4954, 0.6713], ["O", 0.7117, 0.0433, 0.9138], ["O", 0.6662, 0.8287, 0.6453], ["O", 0.9116, 0.9269, 0.8122], ["O", 0.8115, 0.1593, 0.6457], ["N", 0.0701, 0.8346, 0.7757], ["O", 0.3225, 0.6564, 0.9637], ["Ti", 0.1798, 0.1849, 0.9415], ["Ti", 0.6673, 0.668, 0.9353], ["N", 0.8543, 0.4436, 0.8441], ["N", 0.7925, 0.0765, 0.6989], ["O", 0.1984, 0.7329, 0.7018], ["O", 0.0185, 0.162, 0.915], ["O", 0.0851, 0.3084, 0.8096], ["N", 0.0181, 0.9961, 0.9612], ["O", 0.814, 0.6519, 0.963], ["O", 0.7018, 0.2905, 0.7449], ["O", 0.4056, 0.4224, 0.8005], ["O", 0.11, 0.1483, 0.8586], ["B", 0.4071, 0.579, 0.8868], ["O", 0.5066, 0.1622, 0.915], ["Ti", 0.8399, 0.5002, 0.9399], ["Ti", 0.6643, 0.6757, 0.665], ["Ti", 0.9614, 0.1389, 0.6684], ["N", 0.6824, 0.581, 0.8082], ["O", 0.5517, 0.2163, 0.6973], ["O", 0.6804, 0.5207, 0.6929], ["Ti", 0.4892, 0.3386, 0.6741], ["Ti", 0.4489, 0.5729, 0.7247], ["N", 0.3021, 0.691, 0.6521], ["Ti", 0.5433, 0.4098, 0.7784], ["N", 0.261, 0.4475, 0.755], ["O", 0.4603, 0.5967, 0.8588], ["O", 0.1119, 0.3083, 0.6489]]}, "structure_after_r2scan": {"lattice_angstrom": [[9.228, 5.328, 0.0], [-9.228, 5.328, 0.0], [0.0, 0.0, 44.861]], "sites_fractional": [["Si", 0.9976, 0.5016, 0.6093], ["Si", 0.1581, 0.8333, 0.6135], ["Si", 0.9955, 0.0009, 0.6095], ["Si", 0.1575, 0.3327, 0.6128], ["Si", 0.3266, 0.669, 0.613], ["Si", 0.3352, 0.1711, 0.6115], ["Si", 0.4987, 0.5017, 0.6111], ["Si", 0.6646, 0.8336, 0.61], ["Si", 0.4967, 0.9995, 0.6106], ["Si", 0.6672, 0.337, 0.6104], ["Si", 0.8367, 0.6698, 0.6103], ["Si", 0.8275, 0.166, 0.6093], ["C", 0.1636, 0.6696, 0.5971], ["C", 0.3288, 0.9995, 0.5985], ["C", 0.1657, 0.1695, 0.5982], ["C", 0.3284, 0.5005, 0.5994], ["C", 0.4965, 0.8324, 0.5974], ["C", 0.4993, 0.336, 0.5964], ["C", 0.6666, 0.6674, 0.5968], ["C", 0.8296, 0.0005, 0.5958], ["C", 0.662, 0.1668, 0.5967], ["C", 0.833, 0.5024, 0.5959], ["C", 0.9988, 0.8367, 0.5965], ["C", 0.9957, 0.3334, 0.5965], ["Si", 0.1665, 0.6678, 0.5551], ["Si", 0.3319, 0.9994, 0.5555], ["Si", 0.167, 0.1677, 0.5553], ["Si", 0.332, 0.4999, 0.5558], ["Si", 0.4989, 0.8326, 0.5551], ["Si", 0.5, 0.3339, 0.5547], ["Si", 0.6669, 0.6664, 0.5548], ["Si", 0.8324, 0.9997, 0.5543], ["Si", 0.6656, 0.1665, 0.5546], ["Si", 0.8332, 0.5005, 0.5543], ["Si", 0.0002, 0.8337, 0.5547], ["Si", 0.9995, 0.3333, 0.5546], ["C", 0.1667, 0.5, 0.5408], ["C", 0.3333, 0.8333, 0.5408], ["C", 0.1667, 1.0, 0.5408], ["C", 0.3333, 0.3333, 0.5408], ["C", 0.5, 0.6667, 0.5408], ["C", 0.5, 0.1667, 0.5408], ["C", 0.6667, 0.5, 0.5408], ["C", 0.8333, 0.8333, 0.5408], ["C", 0.6667, 1.0, 0.5408], ["C", 0.8333, 0.3333, 0.5408], ["C", 0.0, 0.6667, 0.5408], ["C", 0.0, 0.1667, 0.5408], ["Si", 0.1667, 0.5, 0.4986], ["Si", 0.3333, 0.8333, 0.4986], ["Si", 0.1667, 1.0, 0.4986], ["Si", 0.3333, 0.3333, 0.4986], ["Si", 0.5, 0.6667, 0.4986], ["Si", 0.5, 0.1667, 0.4986], ["Si", 0.6667, 0.5, 0.4986], ["Si", 0.8333, 0.8333, 0.4986], ["Si", 0.6667, 1.0, 0.4986], ["Si", 0.8333, 0.3333, 0.4986], ["Si", 0.0, 0.6667, 0.4986], ["Si", 0.0, 0.1667, 0.4986], ["C", 0.1667, 0.6667, 0.4846], ["C", 0.3333, 0.0, 0.4846], ["C", 0.1667, 0.1667, 0.4846], ["C", 0.3333, 0.5, 0.4846], ["C", 0.5, 0.8333, 0.4846], ["C", 0.5, 0.3333, 0.4846], ["C", 0.6667, 0.6667, 0.4846], ["C", 0.8333, 0.0, 0.4846], ["C", 0.6667, 0.1667, 0.4846], ["C", 0.8333, 0.5, 0.4846], ["C", 0.0, 0.8333, 0.4846], ["C", 0.0, 0.3333, 0.4846], ["Si", 0.1667, 0.6667, 0.4425], ["Si", 0.3333, 0.0, 0.4425], ["Si", 0.1667, 0.1667, 0.4425], ["Si", 0.3333, 0.5, 0.4425], ["Si", 0.5, 0.8333, 0.4425], ["Si", 0.5, 0.3333, 0.4425], ["Si", 0.6667, 0.6667, 0.4425], ["Si", 0.8333, 0.0, 0.4425], ["Si", 0.6667, 0.1667, 0.4425], ["Si", 0.8333, 0.5, 0.4425], ["Si", 0.0, 0.8333, 0.4425], ["Si", 0.0, 0.3333, 0.4425], ["C", 1.0, 0.5, 0.4286], ["C", 0.1667, 0.8333, 0.4286], ["C", 0.0, 0.0, 0.4286], ["C", 0.1667, 0.3333, 0.4286], ["C", 0.3333, 0.6667, 0.4286], ["C", 0.3333, 0.1667, 0.4286], ["C", 0.5, 0.5, 0.4286], ["C", 0.6667, 0.8333, 0.4286], ["C", 0.5, 1.0, 0.4286], ["C", 0.6667, 0.3333, 0.4286], ["C", 0.8333, 0.6667, 0.4286], ["C", 0.8333, 0.1667, 0.4286], ["Si", 1.0, 0.5, 0.3864], ["Si", 0.1667, 0.8333, 0.3864], ["Si", 0.0, 0.0, 0.3864], ["Si", 0.1667, 0.3333, 0.3864], ["Si", 0.3333, 0.6667, 0.3864], ["Si", 0.3333, 0.1667, 0.3864], ["Si", 0.5, 0.5, 0.3864], ["Si", 0.6667, 0.8333, 0.3864], ["Si", 0.5, 1.0, 0.3864], ["Si", 0.6667, 0.3333, 0.3864], ["Si", 0.8333, 0.6667, 0.3864], ["Si", 0.8333, 0.1667, 0.3864], ["C", 0.1667, 0.6667, 0.3723], ["C", 0.3333, 0.0, 0.3723], ["C", 0.1667, 0.1667, 0.3723], ["C", 0.3333, 0.5, 0.3723], ["C", 0.5, 0.8333, 0.3723], ["C", 0.5, 0.3333, 0.3723], ["C", 0.6667, 0.6667, 0.3723], ["C", 0.8333, 0.0, 0.3723], ["C", 0.6667, 0.1667, 0.3723], ["C", 0.8333, 0.5, 0.3723], ["C", 0.0, 0.8333, 0.3723], ["C", 0.0, 0.3333, 0.3723], ["H", 0.1667, 0.6667, 0.3485], ["H", 0.3333, 0.0, 0.3485], ["H", 0.1667, 0.1667, 0.3485], ["H", 0.3333, 0.5, 0.3485], ["H", 0.5, 0.8333, 0.3485], ["H", 0.5, 0.3333, 0.3485], ["H", 0.6667, 0.6667, 0.3485], ["H", 0.8333, 0.0, 0.3485], ["H", 0.6667, 0.1667, 0.3485], ["H", 0.8333, 0.5, 0.3485], ["H", 0.0, 0.8333, 0.3485], ["H", 0.0, 0.3333, 0.3485], ["Si", 0.0013, 0.5012, 0.9996], ["Si", 0.1679, 0.8327, 0.0007], ["Si", 0.0043, 0.9963, 0.0003], ["Si", 0.1721, 0.3339, 0.9997], ["Si", 0.3337, 0.6644, 0.0003], ["Si", 0.3381, 0.1657, 0.0007], ["Si", 0.5022, 0.5029, 0.9998], ["Si", 0.6731, 0.8321, 0.9994], ["Si", 0.5014, 0.9985, 0.9999], ["Si", 0.6723, 0.3303, 0.9991], ["Si", 0.8319, 0.6608, 0.0], ["Si", 0.8338, 0.1623, 0.9998], ["C", 0.1686, 0.6661, 0.0138], ["C", 0.3364, 0.9989, 0.0146], ["C", 0.1697, 0.1656, 0.0141], ["C", 0.335, 0.4997, 0.0148], ["C", 0.5036, 0.832, 0.0126], ["C", 0.5046, 0.3345, 0.0127], ["C", 0.6695, 0.6662, 0.0142], ["C", 0.8377, 0.9988, 0.0138], ["C", 0.6681, 0.1632, 0.014], ["C", 0.8348, 0.498, 0.0144], ["C", 0.9987, 0.8282, 0.0142], ["C", 0.0019, 0.3325, 0.0123], ["Si", 0.1667, 0.6664, 0.056], ["Si", 0.334, 0.9999, 0.0563], ["Si", 0.167, 0.1666, 0.0561], ["Si", 0.3334, 0.4998, 0.0563], ["Si", 0.5008, 0.8331, 0.0556], ["Si", 0.5011, 0.3338, 0.0556], ["Si", 0.6672, 0.6666, 0.0561], ["Si", 0.8341, 0.9996, 0.0559], ["Si", 0.6667, 0.1661, 0.056], ["Si", 0.8334, 0.4996, 0.0561], ["Si", 0.9991, 0.832, 0.0561], ["Si", 0.0003, 0.3332, 0.0555], ["C", 0.1667, 0.5, 0.07], ["C", 0.3333, 0.8333, 0.07], ["C", 0.1667, 1.0, 0.07], ["C", 0.3333, 0.3333, 0.07], ["C", 0.5, 0.6667, 0.07], ["C", 0.5, 0.1667, 0.07], ["C", 0.6667, 0.5, 0.07], ["C", 0.8333, 0.8333, 0.07], ["C", 0.6667, 1.0, 0.07], ["C", 0.8333, 0.3333, 0.07], ["C", 0.0, 0.6667, 0.07], ["C", 0.0, 0.1667, 0.07], ["Si", 0.1667, 0.5, 0.1123], ["Si", 0.3333, 0.8333, 0.1123], ["Si", 0.1667, 1.0, 0.1123], ["Si", 0.3333, 0.3333, 0.1123], ["Si", 0.5, 0.6667, 0.1123], ["Si", 0.5, 0.1667, 0.1123], ["Si", 0.6667, 0.5, 0.1123], ["Si", 0.8333, 0.8333, 0.1123], ["Si", 0.6667, 1.0, 0.1123], ["Si", 0.8333, 0.3333, 0.1123], ["Si", 0.0, 0.6667, 0.1123], ["Si", 0.0, 0.1667, 0.1123], ["C", 0.1667, 0.6667, 0.1263], ["C", 0.3333, 0.0, 0.1263], ["C", 0.1667, 0.1667, 0.1263], ["C", 0.3333, 0.5, 0.1263], ["C", 0.5, 0.8333, 0.1263], ["C", 0.5, 0.3333, 0.1263], ["C", 0.6667, 0.6667, 0.1263], ["C", 0.8333, 0.0, 0.1263], ["C", 0.6667, 0.1667, 0.1263], ["C", 0.8333, 0.5, 0.1263], ["C", 0.0, 0.8333, 0.1263], ["C", 0.0, 0.3333, 0.1263], ["Si", 0.1667, 0.6667, 0.1684], ["Si", 0.3333, 0.0, 0.1684], ["Si", 0.1667, 0.1667, 0.1684], ["Si", 0.3333, 0.5, 0.1684], ["Si", 0.5, 0.8333, 0.1684], ["Si", 0.5, 0.3333, 0.1684], ["Si", 0.6667, 0.6667, 0.1684], ["Si", 0.8333, 0.0, 0.1684], ["Si", 0.6667, 0.1667, 0.1684], ["Si", 0.8333, 0.5, 0.1684], ["Si", 0.0, 0.8333, 0.1684], ["Si", 0.0, 0.3333, 0.1684], ["C", 1.0, 0.5, 0.1823], ["C", 0.1667, 0.8333, 0.1823], ["C", 0.0, 0.0, 0.1823], ["C", 0.1667, 0.3333, 0.1823], ["C", 0.3333, 0.6667, 0.1823], ["C", 0.3333, 0.1667, 0.1823], ["C", 0.5, 0.5, 0.1823], ["C", 0.6667, 0.8333, 0.1823], ["C", 0.5, 1.0, 0.1823], ["C", 0.6667, 0.3333, 0.1823], ["C", 0.8333, 0.6667, 0.1823], ["C", 0.8333, 0.1667, 0.1823], ["Si", 1.0, 0.5, 0.2245], ["Si", 0.1667, 0.8333, 0.2245], ["Si", 0.0, 0.0, 0.2245], ["Si", 0.1667, 0.3333, 0.2245], ["Si", 0.3333, 0.6667, 0.2245], ["Si", 0.3333, 0.1667, 0.2245], ["Si", 0.5, 0.5, 0.2245], ["Si", 0.6667, 0.8333, 0.2245], ["Si", 0.5, 1.0, 0.2245], ["Si", 0.6667, 0.3333, 0.2245], ["Si", 0.8333, 0.6667, 0.2245], ["Si", 0.8333, 0.1667, 0.2245], ["C", 0.1667, 0.6667, 0.2386], ["C", 0.3333, 0.0, 0.2386], ["C", 0.1667, 0.1667, 0.2386], ["C", 0.3333, 0.5, 0.2386], ["C", 0.5, 0.8333, 0.2386], ["C", 0.5, 0.3333, 0.2386], ["C", 0.6667, 0.6667, 0.2386], ["C", 0.8333, 0.0, 0.2386], ["C", 0.6667, 0.1667, 0.2386], ["C", 0.8333, 0.5, 0.2386], ["C", 0.0, 0.8333, 0.2386], ["C", 0.0, 0.3333, 0.2386], ["H", 0.1667, 0.6667, 0.2624], ["H", 0.3333, 0.0, 0.2624], ["H", 0.1667, 0.1667, 0.2624], ["H", 0.3333, 0.5, 0.2624], ["H", 0.5, 0.8333, 0.2624], ["H", 0.5, 0.3333, 0.2624], ["H", 0.6667, 0.6667, 0.2624], ["H", 0.8333, 0.0, 0.2624], ["H", 0.6667, 0.1667, 0.2624], ["H", 0.8333, 0.5, 0.2624], ["H", 0.0, 0.8333, 0.2624], ["H", 0.0, 0.3333, 0.2624], ["O", 0.3045, 0.8265, 0.9084], ["Ti", 0.8356, 0.9834, 0.9333], ["O", 0.5862, 0.5022, 0.7474], ["N", 0.9557, 0.7356, 0.6997], ["N", 0.5183, 0.5087, 0.6498], ["O", 0.4212, 0.1974, 0.7506], ["O", 0.6312, 0.7507, 0.8085], ["O", 0.6966, 0.8316, 0.9627], ["O", 0.89, 0.3119, 0.785], ["O", 0.1666, 0.9787, 0.9215], ["O", 0.546, 0.3182, 0.8659], ["O", 0.272, 0.4684, 0.8958], ["Ti", 0.109, 0.9791, 0.8342], ["Ti", 0.1381, 0.7351, 0.8849], ["Ti", 0.513, 0.3092, 0.9042], ["N", 0.8709, 0.5619, 0.7508], ["N", 0.1675, 0.8501, 0.9629], ["O", 0.3223, 0.2717, 0.9094], ["B", 0.1653, 0.3787, 0.7307], ["Ti", 0.0734, 0.6947, 0.7345], ["O", 0.0138, 0.294, 0.8646], ["Ti", 0.784, 0.6499, 0.7257], ["N", 0.6787, 0.3504, 0.6484], ["Ti", 0.2194, 0.2221, 0.7853], ["O", 0.4973, 0.0014, 0.9627], ["O", 0.8168, 0.3262, 0.9116], ["Ti", 0.1421, 0.2547, 0.8844], ["Ti", 0.5, 0.0895, 0.7288], ["B", 0.9967, 0.7641, 0.6672], ["N", 0.448, 0.6881, 0.7463], ["Ti", 0.2614, 0.1446, 0.7218], ["O", 0.5031, 0.6296, 0.9103], ["Ti", 0.8994, 0.3957, 0.7438], ["O", 0.137, 0.5914, 0.8656], ["O", 0.6674, 0.4926, 0.9164], ["O", 0.2197, 0.452, 0.7046], ["N", 0.5975, 0.2289, 0.8038], ["O", 0.9917, 0.5121, 0.9632], ["O", 0.0171, 0.2853, 0.7356], ["Ti", 0.6007, 0.8567, 0.7293], ["N", 0.6949, 0.323, 0.9612], ["N", 0.9498, 0.4512, 0.7017], ["O", 0.3958, 0.3317, 0.7039], ["N", 0.1394, 0.8273, 0.6528], ["B", 0.0998, 0.9212, 0.949], ["O", 0.3507, 0.5705, 0.8071], ["N", 0.7782, 0.0691, 0.8137], ["O", 0.4943, 0.9907, 0.6475], ["N", 0.8563, 0.6798, 0.6495], ["O", 0.8199, 0.7758, 0.7598], ["Ti", 0.6858, 0.1649, 0.9353], ["Ti", 0.5082, 0.5589, 0.8193], ["O", 0.8189, 0.1391, 0.9632], ["Ti", 0.6769, 0.368, 0.834], ["O", 0.8064, 0.8219, 0.9147], ["N", 0.6329, 0.7085, 0.7074], ["Ti", 0.9124, 0.7074, 0.7836], ["Ti", 0.2882, 0.5736, 0.7698], ["O", 0.2383, 0.0821, 0.807], ["O", 0.3609, 0.1952, 0.6477], ["O", 0.981, 0.0024, 0.6459], ["Ti", 0.1339, 0.5267, 0.6785], ["Ti", 0.9534, 0.0874, 0.7321], ["O", 0.1131, 0.5528, 0.7552], ["Ti", 0.6593, 0.0667, 0.6777], ["Ti", 0.7871, 0.9072, 0.7958], ["N", 0.1972, 0.3388, 0.9612], ["Ti", 0.9565, 0.4315, 0.8772], ["Ti", 0.6869, 0.1441, 0.7833], ["O", 0.9659, 0.5987, 0.9026], ["Ti", 0.9305, 0.2533, 0.8214], ["Ti", 0.3357, 0.9604, 0.9354], ["O", 0.3354, 0.1596, 0.9639], ["O", 0.781, 0.9865, 0.7566], ["Ti", 0.3464, 0.521, 0.9421], ["N", 0.5039, 0.5284, 0.9618], ["O", 0.0961, 0.1301, 0.6987], ["O", 0.9935, 0.5036, 0.6462], ["O", 0.5409, 0.9928, 0.7589], ["N", 0.5095, 0.9187, 0.702], ["N", 0.1169, 0.0967, 0.7529], ["Ti", 0.3222, 0.8363, 0.6729], ["O", 0.312, 0.012, 0.7096], ["O", 0.1316, 0.8468, 0.8545], ["Ti", 0.8314, 0.4881, 0.6723], ["O", 0.7159, 0.0296, 0.9144], ["O", 0.6668, 0.8251, 0.6467], ["O", 0.9307, 0.8757, 0.8133], ["O", 0.8202, 0.1544, 0.646], ["N", 0.0923, 0.796, 0.7683], ["O", 0.3237, 0.6517, 0.9635], ["Ti", 0.1897, 0.1783, 0.9428], ["Ti", 0.6705, 0.655, 0.9352], ["N", 0.8578, 0.3881, 0.8429], ["N", 0.8173, 0.0533, 0.6982], ["O", 0.2058, 0.7029, 0.7016], ["O", 0.028, 0.1492, 0.9148], ["O", 0.09, 0.2425, 0.8071], ["N", 0.0216, 0.9918, 0.9615], ["O", 0.8146, 0.6395, 0.9626], ["O", 0.699, 0.262, 0.748], ["O", 0.4186, 0.368, 0.7983], ["O", 0.1351, 0.1208, 0.8603], ["B", 0.4149, 0.552, 0.8865], ["O", 0.504, 0.1385, 0.9155], ["Ti", 0.8399, 0.4829, 0.9392], ["Ti", 0.6731, 0.677, 0.667], ["Ti", 0.9763, 0.1366, 0.669], ["N", 0.6875, 0.5145, 0.8083], ["O", 0.6135, 0.1914, 0.6959], ["O", 0.684, 0.502, 0.6935], ["Ti", 0.5085, 0.3435, 0.6693], ["Ti", 0.46, 0.528, 0.7251], ["N", 0.3033, 0.6777, 0.6514], ["Ti", 0.5677, 0.3629, 0.7779], ["N", 0.2713, 0.4007, 0.7532], ["O", 0.4684, 0.5462, 0.8595], ["O", 0.1218, 0.3222, 0.6494]]}, "definitions": "The barrier for holes is the channel's valence edge less the insulator's, and that for electrons is the insulator's conduction edge less the channel's. By our own rule, the glass's valence edge passes over one filled level for every 20 anions, which in oxides usually puts it 0.2 to 0.7 eV under the highest, and with nitrogen can put it further. Its conduction edge passes over up to as many empty levels that are spread over fewer than ten atoms.", "run_times": ["r²SCAN and HSE06 on the channel's crystal (8 atoms): 8 s on 16 vCPUs (Intel Xeon).", "melt, quench and vibrations of the glass with PET-MAD, 6 runs (108 atoms): 790 to 1,838 s each on 4 vCPUs (AMD EPYC, Intel Xeon).", "r²SCAN relaxation of the glass in the DFT code, 6 runs (108 atoms): 291 to 974 s each on 16 vCPUs (AMD EPYC, Intel Xeon).", "levels of the glass in the DFT code, once with HSE06 and twice with dielectric-dependent PBE0, 6 runs (108 atoms): 263 to 928 s each on 16 vCPUs (AMD EPYC, Intel Xeon).", "melt and quench of the insulator on the channel with PET-MAD, 10 runs (286 atoms): 912 to 1,858 s each on 16 vCPUs (AMD EPYC, Intel Xeon).", "r²SCAN relaxation of the stack in the DFT code, 10 runs (382 atoms): 251 to 550 s each on 16 vCPUs (AMD EPYC, Intel Xeon)."]}